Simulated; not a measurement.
{"formula": "PdPt6Cu", "space_group": "P4/mmm", "property": "plasma frequency and Fermi velocity", "method": {"name": "r²SCAN", "program": "The DFT code and BoltzTraP2 26.3.1", "known_error": "In our tests on 28 metals, its plasma frequencies missed the measured ones by 13% in the median and were mostly too high, most of all in the magnets Fe and FeSn, at 1.7 and 2.6 times the measured."}, "notes": ["BoltzTraP2 interpolated the bands from 2754 irreducible k-points. The sums over the Fermi surface are at 300 K, without spin–orbit coupling. The plasma frequency is Drude's, unscreened. All electrons are taken to have one mean free path λ, which isn't calculated. Correlations that make electrons heavier are left out."], "structure": {"cell": {"a": 3.893, "c": 7.804}, "sites": [["Pd", "1a", 0, 0, 0], ["Pt", "1c", 0.5, 0.5, 0], ["Pt", "1d", 0.5, 0.5, 0.5], ["Pt", "4i", 0, 0.5, 0.2573], ["Cu", "1b", 0, 0, 0.5]], "relaxed_in": "r²SCAN", "starting_structure": "a calculated one from the Alexandria database"}, "values": {"plasma_frequency_eV": 5.71, "rms_fermi_velocity_1e5_m_per_s": 4.3, "resistivity_times_mean_free_path_1e-16_ohm_m2": 7.35, "lowest_plasma_frequency_eV": 5.29, "highest_plasma_frequency_eV": 5.92, "resistivity_times_mean_free_path_along_best_axis_1e-16_ohm_m2": 6.97, "resistivity_times_mean_free_path_along_worst_axis_1e-16_ohm_m2": 8.24}, "ground_state": {"method": "r²SCAN", "program": "dft", "energy_above_hull_meV_per_atom": 0, "magnetic_order": "none"}, "notes_on_the_results": {"notes": ["The plasma frequency is 5.92 eV in the ab plane and 5.29 along c, with a root mean square of 5.71. On their own k-mesh, these sums have 1.00 states per eV and atom at the Fermi level.", "The resistivity times λ is 6.97 × 10⁻¹⁶ Ω m² in the ab plane and 8.24 along c, with a harmonic mean of 7.35."]}, "run_times": {"this_property": ["r²SCAN single point with band energies, 2 runs (8 atoms, 384 k-points): 15 s (bands at 72 k-points) and 19 s (bands at 175 k-points) on 4 vCPUs (AMD EPYC).", "r²SCAN single point with band energies, 10 runs (8 atoms, 384 k-points): from 8 s (bands at 405 k-points) to 15 s (bands at 918 k-points) on 16 vCPUs, summing to 2.0 min.", "BoltzTraP2, band interpolation and Boltzmann transport, 5 runs (8 atoms, 11 bands): from 7 s (175 irreducible k-points) to 66 s (2,754 irreducible k-points) on 4 vCPUs (AMD EPYC), summing to 1.9 min.", "Together these used 42 vCPU-minutes."]}}